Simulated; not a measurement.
{"series": "the step Si–Si + H₂ → Si–H + H–Si, at the O vacancy of amorphous SiO₂ in a stack of SiO₂ on the polar faces of GaN, by its depth at interface 2, the N face, (000-1), of GaN under SiO₂", "what_changes": "its depth, and with it the local bonds and strain, which differ from site to site", "about": "These values are gathered from the members' own records, and the series may have further members that aren't given here. A pair of members is compared in the methods that have both. The methods disagree on it if two put it in opposite orders, each by more than any stated margin, and it's otherwise too close to tell if one is within that margin. Signs are counted likewise. A percentage is null where the mean size is within the margin. Agreement between methods doesn't show that they're right.", "quantities": [{"quantity": "the barrier from the start, in eV", "methods_and_checks": ["Plane-wave PAW DFT, with waves that fade out about a cutoff of 510 eV and end at 561, the one k-point (¼, ¼, ¼) and 0.01 eV of Gaussian smearing. A learned potential proposed each route, and r²SCAN and HSE06 each relaxed its ends and its elastic band, unless a member's note says otherwise. The other hybrids are single points on HSE06's path, and the other functionals on r²SCAN's. Each member has its own lowest route, so the partner atoms can differ, as well as what the series changes. A route has a start and an end. Each is this route's own local minimum, with the reactants or the products side by side, and their lowest form can lie well under it. A site alone was relaxed once from the clean stack's structure, with no search for lower forms. Against 10 measured activation energies of H₂'s reaction with dangling bonds and of the H's loss, with zero-point terms, HSE06 was 0.35 eV off on average (16% of their size). That missed our marks, but beat predicting no change between like cases. The others' mean misses were: HISS 0.36 eV (17%), r²SCAN 0.39 eV (18%). At the Si and Ge of a channel, its barriers counted from H₂ in the gas were on average 0.33 eV too low (21%), and its energies to free an H atom 0.48 eV too high (18%). Some of the measured barriers count from H₂ dissolved in the oxide, which could move that first error by 0.1 eV (6%) either way. Those are all in Si, SiGe, SiC or SiO₂, and no other material's, passivant's or step's energy was checked."], "members": [{"member": "at a depth of 1.1 Å (O246, which was bonded to three O and one N)", "HSE06": 2.53, "HISS": 2.68, "r²SCAN": 2.45, "r²SCAN+rVV10": 2.45, "RPBE": 2.55}, {"member": "at a depth of 2.8 Å (O249, which was bonded to four O)", "HSE06": 1.11, "HISS": 1.08, "r²SCAN": 1.1, "r²SCAN+rVV10": 1.1, "RPBE": 1.44}, {"member": "at a depth of 5.5 Å (O234, which was bonded to four O)", "note": "In HSE06 and r²SCAN an atom over 5 Å away moves by over 0.4 Å between the ends, so the energies may include a change in the stack itself.", "HSE06": 1.92, "HISS": 2.15, "r²SCAN": 1.87, "r²SCAN+rVV10": 1.89, "RPBE": 1.72}], "agreement": {"margin": 0.05, "all methods": {"on_each_member's_sign": {"agree": 3, "disagree": 0}, "on_each_pair's_order": {"agree": 3, "disagree": 0}}, "HISS against HSE06": {"on_each_member's_sign": {"agree": 3, "disagree": 0}, "on_each_pair's_order": {"agree": 3, "disagree": 0}, "mean_difference": 0.117, "mean_absolute_difference_as_percent_of_the_mean_size": 7.4, "mean_absolute_difference_in_changes_between_members_as_percent_of_their_mean_size": 18.3}, "r²SCAN against HSE06": {"on_each_member's_sign": {"agree": 3, "disagree": 0}, "on_each_pair's_order": {"agree": 3, "disagree": 0}, "mean_difference": -0.0467, "mean_absolute_difference_as_percent_of_the_mean_size": 2.5, "mean_absolute_difference_in_changes_between_members_as_percent_of_their_mean_size": 4.9}, "r²SCAN+rVV10 against HSE06": {"on_each_member's_sign": {"agree": 3, "disagree": 0}, "on_each_pair's_order": {"agree": 3, "disagree": 0}, "mean_difference": -0.04, "mean_absolute_difference_as_percent_of_the_mean_size": 2.2, "mean_absolute_difference_in_changes_between_members_as_percent_of_their_mean_size": 4.9}, "RPBE against HSE06": {"on_each_member's_sign": {"agree": 3, "disagree": 0}, "on_each_pair's_order": {"agree": 3, "disagree": 0}, "mean_difference": 0.05, "mean_absolute_difference_as_percent_of_the_mean_size": 9.9, "mean_absolute_difference_in_changes_between_members_as_percent_of_their_mean_size": 37.3}}}, {"quantity": "the reverse barrier, in eV", "methods_and_checks": ["Plane-wave PAW DFT, with waves that fade out about a cutoff of 510 eV and end at 561, the one k-point (¼, ¼, ¼) and 0.01 eV of Gaussian smearing. A learned potential proposed each route, and r²SCAN and HSE06 each relaxed its ends and its elastic band, unless a member's note says otherwise. The other hybrids are single points on HSE06's path, and the other functionals on r²SCAN's. Each member has its own lowest route, so the partner atoms can differ, as well as what the series changes. A route has a start and an end. Each is this route's own local minimum, with the reactants or the products side by side, and their lowest form can lie well under it. A site alone was relaxed once from the clean stack's structure, with no search for lower forms. Against 10 measured activation energies of H₂'s reaction with dangling bonds and of the H's loss, with zero-point terms, HSE06 was 0.35 eV off on average (16% of their size). That missed our marks, but beat predicting no change between like cases. The others' mean misses were: HISS 0.36 eV (17%), r²SCAN 0.39 eV (18%). At the Si and Ge of a channel, its barriers counted from H₂ in the gas were on average 0.33 eV too low (21%), and its energies to free an H atom 0.48 eV too high (18%). Some of the measured barriers count from H₂ dissolved in the oxide, which could move that first error by 0.1 eV (6%) either way. Those are all in Si, SiGe, SiC or SiO₂, and no other material's, passivant's or step's energy was checked."], "members": [{"member": "at a depth of 1.1 Å (O246, which was bonded to three O and one N)", "HSE06": 1.86, "HISS": 2.09, "r²SCAN": 1.79, "r²SCAN+rVV10": 1.77, "RPBE": 1.6}, {"member": "at a depth of 2.8 Å (O249, which was bonded to four O)", "HSE06": 2.87, "HISS": 3.28, "r²SCAN": 2.78, "r²SCAN+rVV10": 2.76, "RPBE": 2.28}, {"member": "at a depth of 5.5 Å (O234, which was bonded to four O)", "note": "In HSE06 and r²SCAN an atom over 5 Å away moves by over 0.4 Å between the ends, so the energies may include a change in the stack itself.", "HSE06": 3.29, "HISS": 3.58, "r²SCAN": 3.23, "r²SCAN+rVV10": 3.2, "RPBE": 3.03}], "agreement": {"margin": 0.05, "all methods": {"on_each_member's_sign": {"agree": 3, "disagree": 0}, "on_each_pair's_order": {"agree": 3, "disagree": 0}}, "HISS against HSE06": {"on_each_member's_sign": {"agree": 3, "disagree": 0}, "on_each_pair's_order": {"agree": 3, "disagree": 0}, "mean_difference": 0.31, "mean_absolute_difference_as_percent_of_the_mean_size": 11.6, "mean_absolute_difference_in_changes_between_members_as_percent_of_their_mean_size": 12.6}, "r²SCAN against HSE06": {"on_each_member's_sign": {"agree": 3, "disagree": 0}, "on_each_pair's_order": {"agree": 3, "disagree": 0}, "mean_difference": -0.0733, "mean_absolute_difference_as_percent_of_the_mean_size": 2.7, "mean_absolute_difference_in_changes_between_members_as_percent_of_their_mean_size": 2.1}, "r²SCAN+rVV10 against HSE06": {"on_each_member's_sign": {"agree": 3, "disagree": 0}, "on_each_pair's_order": {"agree": 3, "disagree": 0}, "mean_difference": -0.0967, "mean_absolute_difference_as_percent_of_the_mean_size": 3.6, "mean_absolute_difference_in_changes_between_members_as_percent_of_their_mean_size": 1.4}, "RPBE against HSE06": {"on_each_member's_sign": {"agree": 3, "disagree": 0}, "on_each_pair's_order": {"agree": 3, "disagree": 0}, "mean_difference": -0.37, "mean_absolute_difference_as_percent_of_the_mean_size": 13.8, "mean_absolute_difference_in_changes_between_members_as_percent_of_their_mean_size": 23.1}}}, {"quantity": "the reaction energy, in eV", "methods_and_checks": ["Plane-wave PAW DFT, with waves that fade out about a cutoff of 510 eV and end at 561, the one k-point (¼, ¼, ¼) and 0.01 eV of Gaussian smearing. A learned potential proposed each route, and r²SCAN and HSE06 each relaxed its ends and its elastic band, unless a member's note says otherwise. The other hybrids are single points on HSE06's path, and the other functionals on r²SCAN's. Each member has its own lowest route, so the partner atoms can differ, as well as what the series changes. A route has a start and an end. Each is this route's own local minimum, with the reactants or the products side by side, and their lowest form can lie well under it. A site alone was relaxed once from the clean stack's structure, with no search for lower forms. Against 10 measured activation energies of H₂'s reaction with dangling bonds and of the H's loss, with zero-point terms, HSE06 was 0.35 eV off on average (16% of their size). That missed our marks, but beat predicting no change between like cases. The others' mean misses were: HISS 0.36 eV (17%), r²SCAN 0.39 eV (18%). At the Si and Ge of a channel, its barriers counted from H₂ in the gas were on average 0.33 eV too low (21%), and its energies to free an H atom 0.48 eV too high (18%). Some of the measured barriers count from H₂ dissolved in the oxide, which could move that first error by 0.1 eV (6%) either way. Those are all in Si, SiGe, SiC or SiO₂, and no other material's, passivant's or step's energy was checked."], "members": [{"member": "at a depth of 1.1 Å (O246, which was bonded to three O and one N)", "HSE06": 0.66, "HISS": 0.59, "r²SCAN": 0.66, "r²SCAN+rVV10": 0.67, "RPBE": 0.95}, {"member": "at a depth of 2.8 Å (O249, which was bonded to four O)", "HSE06": -1.76, "HISS": -2.19, "r²SCAN": -1.67, "r²SCAN+rVV10": -1.66, "RPBE": -0.84}, {"member": "at a depth of 5.5 Å (O234, which was bonded to four O)", "note": "In HSE06 and r²SCAN an atom over 5 Å away moves by over 0.4 Å between the ends, so the energies may include a change in the stack itself.", "HSE06": -1.37, "HISS": -1.43, "r²SCAN": -1.35, "r²SCAN+rVV10": -1.31, "RPBE": -1.3}], "agreement": {"margin": 0.05, "all methods": {"on_each_member's_sign": {"agree": 3, "disagree": 0}, "on_each_pair's_order": {"agree": 2, "disagree": 1}}, "HISS against HSE06": {"on_each_member's_sign": {"agree": 3, "disagree": 0}, "on_each_pair's_order": {"agree": 3, "disagree": 0}, "mean_difference": -0.187, "mean_absolute_difference_as_percent_of_the_mean_size": 14.8, "mean_absolute_difference_in_changes_between_members_as_percent_of_their_mean_size": 15.3}, "r²SCAN against HSE06": {"on_each_member's_sign": {"agree": 3, "disagree": 0}, "on_each_pair's_order": {"agree": 3, "disagree": 0}, "mean_difference": 0.0367, "mean_absolute_difference_as_percent_of_the_mean_size": 2.9, "mean_absolute_difference_in_changes_between_members_as_percent_of_their_mean_size": 3.7}, "r²SCAN+rVV10 against HSE06": {"on_each_member's_sign": {"agree": 3, "disagree": 0}, "on_each_pair's_order": {"agree": 3, "disagree": 0}, "mean_difference": 0.0567, "mean_absolute_difference_as_percent_of_the_mean_size": 4.5, "mean_absolute_difference_in_changes_between_members_as_percent_of_their_mean_size": 3.7}, "RPBE against HSE06": {"on_each_member's_sign": {"agree": 3, "disagree": 0}, "on_each_pair's_order": {"agree": 2, "disagree": 1}, "mean_difference": 0.427, "mean_absolute_difference_as_percent_of_the_mean_size": 33.8, "mean_absolute_difference_in_changes_between_members_as_percent_of_their_mean_size": 35.1}}}, {"quantity": "the top's height over the separated reactants, with the site neutral, any molecule in the gas and any carrier at the band edge of GaN, in eV", "methods_and_checks": ["Plane-wave PAW DFT, with waves that fade out about a cutoff of 510 eV and end at 561, the one k-point (¼, ¼, ¼) and 0.01 eV of Gaussian smearing. A learned potential proposed each route, and r²SCAN and HSE06 each relaxed its ends and its elastic band, unless a member's note says otherwise. The other hybrids are single points on HSE06's path, and the other functionals on r²SCAN's. Each member has its own lowest route, so the partner atoms can differ, as well as what the series changes. A route has a start and an end. Each is this route's own local minimum, with the reactants or the products side by side, and their lowest form can lie well under it. A site alone was relaxed once from the clean stack's structure, with no search for lower forms. Against 10 measured activation energies of H₂'s reaction with dangling bonds and of the H's loss, with zero-point terms, HSE06 was 0.35 eV off on average (16% of their size). That missed our marks, but beat predicting no change between like cases. The others' mean misses were: HISS 0.36 eV (17%), r²SCAN 0.39 eV (18%). At the Si and Ge of a channel, its barriers counted from H₂ in the gas were on average 0.33 eV too low (21%), and its energies to free an H atom 0.48 eV too high (18%). Some of the measured barriers count from H₂ dissolved in the oxide, which could move that first error by 0.1 eV (6%) either way. Those are all in Si, SiGe, SiC or SiO₂, and no other material's, passivant's or step's energy was checked."], "members": [{"member": "at a depth of 1.1 Å (O246, which was bonded to three O and one N)", "HSE06": 2.56, "HISS": 2.68, "r²SCAN": 2.44, "r²SCAN+rVV10": 2.34, "RPBE": 2.75}, {"member": "at a depth of 2.8 Å (O249, which was bonded to four O)", "HSE06": 1.15, "HISS": 1.1, "r²SCAN": 1.1, "r²SCAN+rVV10": 1.0, "RPBE": 1.65}, {"member": "at a depth of 5.5 Å (O234, which was bonded to four O)", "note": "In HSE06 and r²SCAN an atom over 5 Å away moves by over 0.4 Å between the ends, so the energies may include a change in the stack itself.", "HSE06": 1.92, "HISS": 2.13, "r²SCAN": 1.8, "r²SCAN+rVV10": 1.73, "RPBE": 1.89}], "agreement": {"margin": 0.05, "all methods": {"on_each_member's_sign": {"agree": 3, "disagree": 0}, "on_each_pair's_order": {"agree": 3, "disagree": 0}}, "HISS against HSE06": {"on_each_member's_sign": {"agree": 3, "disagree": 0}, "on_each_pair's_order": {"agree": 3, "disagree": 0}, "mean_difference": 0.0933, "mean_absolute_difference_as_percent_of_the_mean_size": 6.7, "mean_absolute_difference_in_changes_between_members_as_percent_of_their_mean_size": 18.4}, "r²SCAN against HSE06": {"on_each_member's_sign": {"agree": 3, "disagree": 0}, "on_each_pair's_order": {"agree": 3, "disagree": 0}, "mean_difference": -0.0967, "mean_absolute_difference_as_percent_of_the_mean_size": 5.2, "mean_absolute_difference_in_changes_between_members_as_percent_of_their_mean_size": 5.0}, "r²SCAN+rVV10 against HSE06": {"on_each_member's_sign": {"agree": 3, "disagree": 0}, "on_each_pair's_order": {"agree": 3, "disagree": 0}, "mean_difference": -0.187, "mean_absolute_difference_as_percent_of_the_mean_size": 9.9, "mean_absolute_difference_in_changes_between_members_as_percent_of_their_mean_size": 5.0}, "RPBE against HSE06": {"on_each_member's_sign": {"agree": 3, "disagree": 0}, "on_each_pair's_order": {"agree": 3, "disagree": 0}, "mean_difference": 0.22, "mean_absolute_difference_as_percent_of_the_mean_size": 12.8, "mean_absolute_difference_in_changes_between_members_as_percent_of_their_mean_size": 37.6}}}]}